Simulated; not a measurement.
{"formula": "Cs2AgU3S8", "space_group": "Cm", "property": "relaxed structure and formation energy", "method": {"name": "r²SCAN+rVV10", "program": "dft", "known_error": "On compounds of Pa to Cm in our tests, with or without rVV10, it missed over 50 measured formation enthalpies by 0.07 to 0.08 eV per atom and 147 volumes by 2.2% on average. Its competing phases and elements may have used any of our builds. Put on one zero, their energies agreed within 0.13 meV per atom in nine of ten, but about one magnetic run in fifty ended in another state."}, "notes": ["A learned potential took the relaxation's first steps, and DFT finished it. No distortion of lower symmetry was looked for, except any that an order of spins or orbitals brings, so the crystal may be unstable against one.", "The values with spin–orbit coupling rest on a further run, with no atom moved and the spins started along c. All the others leave it out. With Pa to Cm we haven't tested the coupling's effect on the formation energy against measurement, and it can differ much between functionals and between programs.", "The hull is built from a list of measured and predicted phases of these elements, in the same method. Most of those were relaxed by a learned potential and then loosely by DFT, which in a few left the potential's cell as it was.", "In our tests the cohesive energies of 22 transition metals missed by 0.4 eV per atom on average, and a compound carries its elements' errors in proportion.", "In our tests the cohesive energies of Th to Cm missed by up to 1 eV per atom.", "A label such as Cs1 counts that element's sites, in the structure's order.", "The formation energy is relative to bcc Cs, fcc Ag, α-U and orthorhombic S₈.", "Our list of phases has no other structure of this formula, so none was compared.", "A partly filled 5f shell has several states in r²SCAN, and a calculation can end in one that is up to 0.1 eV per atom above the lowest, with another gap and another ranking of the magnetic orders. An order of the 5f electrons can distort a crystal far more here than it really does: in our tests it strained a cubic one by 3.5%.", "The moments on uranium are the spins alone, without the orbital moment, which opposes the spin and is usually as large or larger. The real moments on uranium, and their order, may be quite different, or they may vanish.", "Uranium has no stable isotope, so this crystal is radioactive.", "r²SCAN+rVV10 can give a metal moments that are too large, or that the real one lacks, and can choose the wrong order."], "caution": "Some of these results are doubtful; see the notes after them.", "values": {"formation_energy_eV_per_atom": -1.524, "energy_above_hull_meV_per_atom": 61, "cohesive_energy_eV_per_atom": 4.91, "band_gap_eV": 0.0, "states_at_fermi_level_per_eV_per_atom": 0.11, "unenhanced_sommerfeld_coefficient_mJ_per_K2_per_mol_of_atoms": 0.25, "density_g_per_cm3": 4.96, "volume_Å3_per_atom": 32.12, "magnetic_order": "ferromagnetic", "kind_of_order_is_decided_in_this_method": false, "net_moment_μB_per_formula_unit": 5.0, "formation_energy_with_spin_orbit_eV_per_atom": -1.536, "band_gap_with_spin_orbit_eV": 0.0, "states_at_fermi_level_with_spin_orbit_per_eV_per_atom": 0.15, "dimensions_of_bonding": 3, "is_polar": true, "nearest_neighbours_Å": {"Ag–S": 2.58, "U–S": 2.64, "Cs–S": 3.43}, "neighbours": {"Cs1": "6 S at 3.43 to 3.54 Å [distorted CsS₆ trigonal prism]", "Cs2": "6 S at 3.51 to 3.63 Å [distorted CsS₆ trigonal prism]", "Ag": "5 S (1 at 2.58, 2 at 2.76 and 2 at 2.78 Å) [AgS₅ square pyramid]", "U1": "6 S at 2.67 to 2.80 Å [US₆ octahedron, angles 83 to 98°]", "U2": "6 S at 2.64 to 2.71 Å [US₆ octahedron, angles 84 to 96°]", "S1": "3 U (2 at 2.71 and 1 at 2.80 Å) and 2 Cs at 3.53 and 3.61 Å", "S2": "2 U at 2.64 Å (98° apart) and 2 Cs at 3.45 and 3.54 Å", "S3": "1 Ag at 2.58 Å and 2 U at 2.65 Å", "S4": "3 U (2 at 2.70 and 1 at 2.74 Å)", "S5 and S6": "2 U at 2.67 to 2.68 Å, 1 Ag at 2.76 to 2.78 Å and 2 Cs at 3.43 to 3.63 Å"}, "shortest_distances_of_other_pairs_Å": {"Ag–U": 3.66, "U–U": 3.9}, "lowest_mixture_of_other_formulas": [{"formula": "CsU2S5", "space_group": "Immm", "share_of_atoms": 0.571, "formation_energy_eV_per_atom": -1.702, "structure_is_from": "Alexandria"}, {"formula": "CsAgUS3", "space_group": "Cmcm", "share_of_atoms": 0.429, "formation_energy_eV_per_atom": -1.427, "structure_is_from": "the Materials Project"}], "energy_above_that_mixture_meV_per_atom": 61}, "structure": {"cell": {"a": 13.992, "b": 7.87, "c": 8.469, "beta": 105.36}, "sites": [["Cs", "2a", 0, 0, 0], ["Cs", "2a", 0.3381, 0, 0.0135], ["Ag", "2a", 0.4559, 0, 0.5347], ["U", "2a", 0.9188, 0, 0.4933], ["U", "4b", 0.1712, 0.252, 0.5014], ["S", "2a", 0.1165, 0, 0.6782], ["S", "2a", 0.2105, 0, 0.3235], ["S", "2a", 0.6408, 0, 0.6937], ["S", "2a", 0.723, 0, 0.3199], ["S", "4b", 0.3621, 0.2534, 0.6675], ["S", "4b", 0.482, 0.2554, 0.3264]], "relaxed_in": "r²SCAN+rVV10", "before_relaxation": {"source": "a calculated one from the Alexandria database", "space_group": "R3m", "cell": {"a": 8.04, "c": 25.673}, "sites": [["Cs", "3a", 0, 0, 0], ["Cs", "3a", 0, 0, 0.3556], ["Ag", "3a", 0, 0, 0.535], ["U", "9b", 0.1665, 0.8335, 0.8324], ["S", "3a", 0, 0, 0.221], ["S", "3a", 0, 0, 0.7773], ["S", "9b", 0.152, 0.848, 0.1101], ["S", "9b", 0.1794, 0.8206, 0.5567]]}}, "notes_on_the_results": {"notes": ["The states at the Fermi level are averaged over about 0.1 eV. Its bands overlap so little that this average may be what gives it most of them, so they and the Sommerfeld coefficient are only rough.", "The crystal's relaxation moved far from the starting structure.", "The crystal's relaxation began in space group R3m with 14 atoms in the primitive cell, and didn't keep that symmetry.", "Through its 5 S, Ag shares edges with 4 U, and corners with 2 U. Through its 6 S, U1 shares edges with 2 Ag and 4 U. Through its 6 S, U2 shares edges with 1 Ag and 4 U, and a corner with 1 Ag. That count leaves out Cs.", "The magnetic order is undecided, since an order that lay near or below parallel spins in rougher runs has no final run on this structure.", "Any gap is under 0.05 eV, as the valence and conduction bands touch or nearly do. They are at most 0.02 eV apart. r²SCAN puts the filled 5f levels of uranium too high and the empty ones too low, which can close a gap, and then makes its magnetic order unreliable.", "With spin–orbit coupling any gap is at most 0.02 eV.", "Its bands, in r²SCAN+rVV10, touch or overlap only slightly, and that functional can close a real gap."]}, "run_times": {"relaxation_and_ground_state": ["The learned potential PET-OMat, first guess at the structure, which DFT may not use (14 atoms): 9 s on 4 vCPUs (AMD EPYC).", "r²SCAN+rVV10 single point (14 atoms, 25 k-points, spin-polarised): 5.0 min on 4 vCPUs (Intel Xeon).", "r²SCAN+rVV10 single point, 12 runs (spin-polarised): from 67 s to 4.6 min (both of those: 14 atoms, 108 k-points, light settings) on 16 vCPUs (Intel Xeon), summing to 26 min.", "r²SCAN+rVV10 relaxation, 7 runs (spin-polarised): from 8.1 min (14 atoms, 108 k-points, 10 steps) to 67 min (28 atoms, 50 k-points, 19 steps) on 16 vCPUs, summing to 2.7 h.", "r²SCAN+rVV10 relaxation, 2 runs (14 atoms, spin-polarised): 21 min (98 k-points, 7 steps) and 64 min (108 k-points, 23 steps) on 32 vCPUs (Intel Xeon).", "r²SCAN+rVV10 single point (14 atoms, 108 k-points, light settings): 35 s on 4 vCPUs (Intel Xeon).", "r²SCAN+rVV10 single point, 11 runs (spin-polarised): from 42 s (14 atoms, 108 k-points, light settings) to 3.0 min (28 atoms, 100 k-points) on 16 vCPUs (Intel Xeon), summing to 21 min.", "r²SCAN+rVV10 relaxation, with its SCF unconverged, 2 runs (14 atoms, spin-polarised): 7.5 min (108 k-points) and 7.6 min (98 k-points) on 16 vCPUs (Intel Xeon).", "r²SCAN+rVV10 single point with band energies, 5 runs (14 atoms, 240 k-points, spin-polarised): from 55 s (bands at 31 k-points) to 3.5 min (bands at 59 k-points) on 16 vCPUs, summing to 12 min.", "r²SCAN+rVV10 single point with density of states (14 atoms, 48 k-points, 384-point k-mesh for the density of states, spin-polarised): 1.7 min on 16 vCPUs (AMD EPYC).", "r²SCAN+rVV10+SOC single point with density of states (14 atoms, 48 k-points, 384-point k-mesh for the density of states): 21 min on 16 vCPUs (Intel Xeon).", "r²SCAN+rVV10+SOC single point with band energies, 2 runs (14 atoms, 48 k-points): 1.8 min (bands at 13 k-points) and 3.4 min (with a search for the band edges over many further k-points) on 16 vCPUs (Intel Xeon).", "Together these used 116 vCPU-hours."]}}